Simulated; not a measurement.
{"formula": "Pu3Sb", "space_group": "Pm-3m", "property": "relaxed structure and formation energy", "method": {"name": "r²SCAN+rVV10", "program": "dft", "known_error": "On compounds of Pa to Cm in our tests, with or without rVV10, it missed over 50 measured formation enthalpies by 0.07 to 0.08 eV per atom and 147 volumes by 2.2% on average."}, "notes": ["A learned potential took the relaxation's first steps, and DFT finished it. No distortion of lower symmetry was looked for, except any that an order of spins or orbitals brings, so the crystal may be unstable against one.", "The values with spin–orbit coupling rest on a further run, with no atom moved and the spins started along c. All the others leave it out. With Pa to Cm we haven't tested the coupling's effect on the formation energy against measurement, and it can differ much between functionals and between programs.", "The hull is built from a list of measured and predicted phases of these elements, in the same method. Most of those were relaxed by a learned potential and then loosely by DFT, which in a few left the potential's cell as it was.", "In our tests the cohesive energies of Th to Cm missed by up to 1 eV per atom.", "The density takes Pu's mass number as 244.", "The states at the Fermi level are averaged over about 0.1 eV.", "Our list of phases has no other structure of this formula, so none was compared.", "A partly filled 5f shell has several states in r²SCAN, and a calculation can end in one that is up to 0.1 eV per atom above the lowest, with another gap and another ranking of the magnetic orders. In our tests, r²SCAN's volumes for metals with moments on plutonium ran from 6% too small to 10% too large.", "The moments on plutonium are the spins alone, without the orbital moment, which opposes the spin and is usually as large or larger. The real moments on plutonium, and their order, may be quite different, and in many such metals they vanish. With five 5f electrons plutonium's real moment is about 1 μB at most, and with six it is zero, so a larger spin here doesn't mean a larger real moment.", "Plutonium has no stable isotope, so this crystal is radioactive.", "DFT can miss strong correlation in the 5f bands of plutonium, so the real states at the Fermi level may be quite different.", "r²SCAN+rVV10 can give a metal moments that are too large, or that the real one lacks, and can choose the wrong order."], "caution": "Some of these results are doubtful; see the notes after them.", "values": {"formation_energy_eV_per_atom": -0.649, "energy_above_hull_meV_per_atom": 0, "cohesive_energy_eV_per_atom": 4.13, "band_gap_eV": 0.0, "states_at_fermi_level_per_eV_per_atom": 3.0, "unenhanced_sommerfeld_coefficient_mJ_per_K2_per_mol_of_atoms": 7.06, "density_g_per_cm3": 13.4, "volume_Å3_per_atom": 26.46, "magnetic_order": "ferromagnetic", "kind_of_order_is_decided_in_this_method": true, "net_moment_μB_per_formula_unit": 18.54, "formation_energy_with_spin_orbit_eV_per_atom": -0.587, "band_gap_with_spin_orbit_eV": 0.0, "states_at_fermi_level_with_spin_orbit_per_eV_per_atom": 1.58, "dimensions_of_bonding": 3, "is_polar": false, "nearest_neighbours_Å": {"Pu–Pu": 3.34, "Pu–Sb": 3.34}, "neighbours": {"Pu": "8 Pu at 3.34 Å and 4 Sb at 3.34 Å [cuboctahedron]", "Sb": "12 Pu at 3.34 Å [cuboctahedron]"}, "lowest_mixture_of_other_formulas": [{"formula": "Pu5Sb3", "space_group": "P6_3/mcm", "share_of_atoms": 0.667, "formation_energy_eV_per_atom": -0.877, "structure_is_by_analogy": true}, {"formula": "Pu", "share_of_atoms": 0.333}], "energy_above_that_mixture_meV_per_atom": -65}, "structure": {"cell": {"a": 4.73}, "sites": [["Pu", "3c", 0, 0.5, 0.5], ["Sb", "1a", 0, 0, 0]], "relaxed_in": "r²SCAN+rVV10", "before_relaxation": {"source": "a calculated one from the Alexandria database", "space_group": "Pm-3m", "cell": {"a": 4.719}, "sites": [["Pu", "3c", 0, 0.5, 0.5], ["Sb", "1a", 0, 0, 0]]}}, "notes_on_the_results": {"notes": ["The formation energy is relative to distorted δ-Pu (not its usual form, antiferromagnetic in r²SCAN+rVV10, unlike the real metal) and rhombohedral Sb.", "The relaxed crystal is itself among the listed phases, one from Alexandria.", "Spin–orbit coupling's change in the states at the Fermi level is so large that it may come from a sharp peak in the density of states, and is then unreliable."]}, "run_times": {"relaxation_and_ground_state": ["The learned potential PET-OMat, first guess at the structure, which DFT may not use (4 atoms): 12 s on 4 vCPUs (AMD EPYC).", "r²SCAN+rVV10 single point, 8 runs (spin-polarised): from 17 s (4 atoms, 5×5×5 k-mesh) to 1.9 min (8 atoms, 216 k-points, light settings) on 4 vCPUs (Intel Xeon), summing to 8.1 min.", "r²SCAN+rVV10 single point, 3 runs (spin-polarised): from 20 s (8 atoms, 432 k-points) to 77 s (16 atoms, 512 k-points) on 16 vCPUs, summing to 2.2 min.", "r²SCAN+rVV10 relaxation (4 atoms, 500 k-points, spin-polarised, 7 steps): 1.8 min on 4 vCPUs (Intel Xeon).", "r²SCAN+rVV10 relaxation, 5 runs (spin-polarised): from 62 s (4 atoms, 2,048 k-points, 4 steps) to 5.1 min (8 atoms, 192 k-points, 8 steps) on 16 vCPUs (Intel Xeon), summing to 16 min.", "r²SCAN+rVV10 single point with band energies (4 atoms, 2,048 k-points, bands at 85 k-points, spin-polarised): 1.8 min on 16 vCPUs (Intel Xeon).", "r²SCAN+rVV10 single point with density of states (4 atoms, 1,372 k-points, spin-polarised): 69 s on 4 vCPUs (Intel Xeon).", "r²SCAN+rVV10+SOC single point with density of states (4 atoms, 1,372 k-points): 4.9 min on 16 vCPUs (Intel Xeon).", "Together these used 7.5 vCPU-hours."]}}